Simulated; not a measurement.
{"subject": "A step of wet etching: the Si–O bond of Si(OSiH₃)₂F–OSiH₃, attacked in water by water, helped by H₂PO₄⁻, with 3 further water molecules", "context": "The cluster is a free molecule that stands for one site of SiO₂, with no lattice to hold it. The etchant is met in phosphate buffers. Clusters and etchants are crossed systematically, so this needn't be a workable etch, and one step's rate isn't a film's etch rate.", "cluster_smiles": "F[Si:1](O[SiH3])(O[SiH3])[O:2][SiH3]", "etchant_smiles": "[OH2:3].[O-]P(O)(O)=O", "numbered_atoms": "1 is the centre, 2 leaves it, and 3 or an atom like it attacks. Protons on N, O, S and halogens are free to move, so the names are of the starting forms.", "total_charge": -1, "method": {"search": "A learned potential (OrbMol-v2), with a correction for the solvent that we fitted to DFT, searched at random for the complexes, intermediates and saddles, with protons passing directly or by way of the other molecules. It kept only paths on which the named etchant breaks the named bond, though a water may bind the centre too, and which leave the cluster's other bonds whole. So an attack by another of the molecules, on another bond or on a capping group may be faster. Most of that search ran on a quicker network that we taught to copy the potential, which then refined the lowest. All structures are closed shells, so no path by way of radicals, or of the solid's own electrons and holes, was searched.", "structures_and_vibrations": "B3LYP-D4 in PySCF, in a C-PCM continuum of water with SMD's radii (but at least 2 Å for metals), then converged the lowest candidates, followed each saddle downhill to both its ends by relaxations in short steps, and gave the vibrations, by differences of its forces. Its basis is def2-SVP on H to F, and def2-TZVP on heavier atoms without the main groups' f functions, with diffuse functions on N, chalcogens and halogens. Every structure, vibration and energy here is from DFT or beyond. ", "energies": "Final energies are single points by PySCF, in the def2-TZVPD basis with density fitting, in SMD's continuum of water at 25 °C, with SMD18's radii for Br and I and at least 2 Å for each metal. Elements past Kr have def2's scalar-relativistic core potentials, and there is no other relativity, no spin–orbit coupling and no counterpoise correction. The second continuum is C-PCM, with 1.2 times the van der Waals radii (1.32 Å for H, and at least 2.4 Å for metals) and no surface tensions. The values in a vacuum are on the same structures. There most ions with two or more negative charges don't bind their last electrons, which only the basis holds in. CCSD(T) is a composite estimate of its basis limit in a vacuum, with ωB97M-V's solvation energy added: Hartree–Fock in quadruple zeta, MP2's correlation extrapolated from triple and quadruple zeta (both by PySCF), and Psi4's DLPNO-CCSD(T) less its local MP2 in triple zeta, with its normal cut-offs, but for a tight one on pairs and looser ones on triples. The bases are jun-cc-pV(n+d)Z for H, B to F and Al to Cl, cc-pwCVnZ for the d block, and aug-cc-pwCVnZ less its highest diffuse shell for the heavier p block, with core potentials from Cu on. The d block's outer cores and the heavier p block's d shells are correlated, and other cores are frozen. On 14 small reactions of ours, the local approximation was 0.014 eV (0.6% of their mean size) from canonical CCSD(T) on average, and at most 0.04 eV (3%), and bound every complex a little too weakly.", "charges_and_bond_orders": "Charges, Wiberg's bond orders (both in intrinsic atomic orbitals) and frontier levels are ωB97M-V's in SMD. Atoms are numbered by their lines in that point's own structure, and angles are in degrees.", "free_energies": "A free energy adds to each method's energy the zero-point and thermal terms of a rigid rotor and harmonic oscillator, with Grimme's free-rotor entropy for soft modes, at 1 mol/L. Each state is the lowest arrangement that was found for it, with no symmetry number or entropy of conformers, so values are for one bond. Changes of conformer and of hydrogen bonds, the moves of protons away from an intermediate's centre or within the reactants' and products' complexes, and a metal's uptake of water are all taken to be fast.", "barriers_and_rates": "The barrier is the largest rise in free energy along the path, from the separate reactants, their complex, or any intermediate that is reached before that rise's top. B3LYP-D4, with estimated thermal terms, judges which minima off the path are so reached. But where such a minimum seemed deep enough to raise the barrier, and its way in lay within about 30 kJ/mol of that top, ωB97M-V at 25 °C settles it for all methods. Every method's barrier is along the path that is lowest by ωB97M-V, which needn't be its own lowest. Rates are Eyring's, with no tunnelling or recrossing. The continuum is that of pure water at 25 °C at every temperature, which is a rough stand-in for a hot or concentrated bath, and its own entropy is counted in the energy. Bringing molecules together costs a gas's entropy here, so a barrier from the separate reactants probably grows too fast with temperature, by roughly 15 kJ/mol in 100 K, and these rates give no reliable activation energy."}, "known_errors": "These calculations missed their check against measurements, in every method. On 31 measured rates of molecules in water, ωB97M-V's barriers are 13 kJ/mol (17%) off on average, which is over a hundredfold in rate. It orders 49 of 53 clearly different pairs of molecules' rates rightly, but its differences are about as far off as the measured ones are large. Against 19 etch rates of Si, Ge and their compounds, each taken as one site's barrier, it's 27 kJ/mol (30%) off, and orders only 16 of 21 clear pairs rightly, so it doesn't predict selectivities. Its 22 activation energies are 30 kJ/mol (51%) too low on average. No molecule tested an oxidation, fluoride's attack on Si, or any bond of Si or Ge but Si–O, and nothing tested HfO₂, ZrO₂, a low-k film or any III–V compound but AlN. For Si–O bonds, ωB97M-V's barriers are 13 kJ/mol (19%) too high on average for four methylsiloxanes with H₃O⁺ and OH⁻, but 30 (30%) too low against six etch rates of silica. Water's own path also runs in such a bath, so a barrier above water's doesn't mean that this etchant slows the step. In our own tests, three new searches in place of the one, with an earlier and less thorough way of following them up, moved 102 barriers by 4 kJ/mol (6%) on average, 13 of them by over 10, and by at most 26. Converging and vibrating the structures again in a triple-zeta basis on every atom moved 21 smaller cases' barriers by 1.2 kJ/mol (1.4%) on average, and by at most 4. The forces leave out the grid's response. Adding it, on a finer grid, moved 34 structures' free energies by 0.3 kJ/mol on average (0.4% of a typical barrier), and by at most 3.", "separate_reactants": {"about": "The zero of every level is the cluster alone at 1 mol/L, and the etchant together with its waters at 1 mol/L, each in the continuum.", "cluster": {"centre": "Si2", "centre's_charge": 2.02, "centre's_neighbours": [{"atoms": "Si2–O7", "group": "O(Si), which leaves", "length_ang": 1.605, "bond_order": 0.75, "charge": -1.02, "hydrogen_bonds_accepted": 0}, {"atoms": "Si2–F1", "group": "F", "length_ang": 1.605, "bond_order": 0.63, "charge": -0.58, "hydrogen_bonds_accepted": 0, "angle_from_the_leaving_atom": 107}, {"atoms": "Si2–O3", "group": "O(Si)", "length_ang": 1.606, "bond_order": 0.75, "charge": -1.02, "hydrogen_bonds_accepted": 0, "angle_from_the_leaving_atom": 112}, {"atoms": "Si2–O5", "group": "O(Si)", "length_ang": 1.606, "bond_order": 0.75, "charge": -1.02, "hydrogen_bonds_accepted": 0, "angle_from_the_leaving_atom": 112}], "highest_filled_eV": -11.24, "lowest_empty_eV": 0.705}, "etchant_with_its_waters": {"molecules": "H₂PO₄⁻ + 4 H₂O", "highest_filled_eV": -10.223}}, "mechanism": "associative: the centre takes a new group, and the bond breaks afterwards", "lowest_path_found": [{"point": "the reactants' complex", "molecules": "Si₄H₉O₃F + H₂PO₄⁻ + 4 H₂O", "free_energy_at_25_C_kJ_per_mol": {"ωB97M-V": 25.2, "PBE0-D3(BJ)": 26.9, "r²SCAN-D4": 26.4, "LC-ωPBE-D3(BJ)": 23.3, "ωB97M-V in C-PCM": 24.9}, "energy_without_thermal_terms_by_ωB97M-V_kJ_per_mol": -38.7, "centre": "Si2", "centre's_charge": 2.0, "centre's_neighbours": [{"atoms": "Si2–O7", "group": "O(Si), which leaves", "length_ang": 1.603, "bond_order": 0.76, "charge": -1.01, "hydrogen_bonds_accepted": 0}, {"atoms": "Si2–F1", "group": "F", "length_ang": 1.61, "bond_order": 0.62, "charge": -0.58, "hydrogen_bonds_accepted": 0, "angle_from_the_leaving_atom": 105}, {"atoms": "Si2–O3", "group": "O(Si)", "length_ang": 1.601, "bond_order": 0.77, "charge": -1.01, "hydrogen_bonds_accepted": 0, "angle_from_the_leaving_atom": 115}, {"atoms": "Si2–O5", "group": "O(Si)", "length_ang": 1.626, "bond_order": 0.72, "charge": -1.01, "hydrogen_bonds_accepted": 1, "angle_from_the_leaving_atom": 112}]}, {"point": "saddle 1", "what": "Between the two ends of its descents, Si2–O17 forms.", "unstable_mode_per_cm": "120i", "that_mode_mostly_changes": ["Si2–O17"], "free_energy_at_25_C_kJ_per_mol": {"ωB97M-V": 47.5, "PBE0-D3(BJ)": 50.8, "r²SCAN-D4": 48.7, "LC-ωPBE-D3(BJ)": 49.0, "ωB97M-V in C-PCM": 48.8}, "energy_without_thermal_terms_by_ωB97M-V_kJ_per_mol": -17.5, "centre": "Si2", "centre's_charge": 1.95, "centre's_neighbours": [{"atoms": "Si2–O7", "group": "O(Si), which leaves", "length_ang": 1.64, "bond_order": 0.69, "charge": -1.0, "hydrogen_bonds_accepted": 1}, {"atoms": "Si2–F1", "group": "F", "length_ang": 1.65, "bond_order": 0.57, "charge": -0.61, "hydrogen_bonds_accepted": 0, "angle_from_the_leaving_atom": 99}, {"atoms": "Si2–O3", "group": "O(Si)", "length_ang": 1.621, "bond_order": 0.73, "charge": -1.01, "hydrogen_bonds_accepted": 0, "angle_from_the_leaving_atom": 115}, {"atoms": "Si2–O5", "group": "O(Si)", "length_ang": 1.617, "bond_order": 0.75, "charge": -1.0, "hydrogen_bonds_accepted": 0, "angle_from_the_leaving_atom": 118}, {"atoms": "Si2–O17", "group": "OH₂", "length_ang": 2.317, "bond_order": 0.2, "charge": -0.74, "hydrogen_bonds_accepted": 0, "angle_from_the_leaving_atom": 83}], "other_imaginary_modes_counted_as_real_per_cm": ["20i"]}, {"point": "intermediate 1", "what": "an adduct", "molecules": "Si₄H₁₁O₄F + H₂PO₄⁻ + 3 H₂O", "free_energy_at_25_C_kJ_per_mol": {"ωB97M-V": 38.6, "PBE0-D3(BJ)": 40.5, "r²SCAN-D4": 34.7, "LC-ωPBE-D3(BJ)": 36.6, "ωB97M-V in C-PCM": 44.6}, "energy_without_thermal_terms_by_ωB97M-V_kJ_per_mol": -32.9, "centre": "Si2", "centre's_charge": 1.9, "centre's_neighbours": [{"atoms": "Si2–O7", "group": "O(Si), which leaves", "length_ang": 1.67, "bond_order": 0.66, "charge": -1.0, "hydrogen_bonds_accepted": 1}, {"atoms": "Si2–F1", "group": "F", "length_ang": 1.732, "bond_order": 0.47, "charge": -0.61, "hydrogen_bonds_accepted": 0, "angle_from_the_leaving_atom": 91}, {"atoms": "Si2–O3", "group": "O(Si)", "length_ang": 1.65, "bond_order": 0.71, "charge": -1.01, "hydrogen_bonds_accepted": 0, "angle_from_the_leaving_atom": 125}, {"atoms": "Si2–O5", "group": "O(Si)", "length_ang": 1.665, "bond_order": 0.67, "charge": -1.0, "hydrogen_bonds_accepted": 1, "angle_from_the_leaving_atom": 116}, {"atoms": "Si2–O17", "group": "OH₂", "length_ang": 1.827, "bond_order": 0.45, "charge": -0.72, "hydrogen_bonds_accepted": 0, "angle_from_the_leaving_atom": 87}]}, {"point": "saddle 2", "what": "Between the two ends of its descents, H36 moves from O17 to O14.", "unstable_mode_per_cm": "232i", "that_mode_mostly_changes": ["O17–H36", "O14–H36"], "free_energy_at_25_C_kJ_per_mol": {"ωB97M-V": 40.7, "PBE0-D3(BJ)": 40.5, "r²SCAN-D4": 33.0, "LC-ωPBE-D3(BJ)": 38.8, "ωB97M-V in C-PCM": 37.9}, "energy_without_thermal_terms_by_ωB97M-V_kJ_per_mol": -25.4, "centre": "Si2", "centre's_charge": 1.89, "centre's_neighbours": [{"atoms": "Si2–O7", "group": "O(Si), which leaves", "length_ang": 1.686, "bond_order": 0.65, "charge": -0.99, "hydrogen_bonds_accepted": 1}, {"atoms": "Si2–F1", "group": "F", "length_ang": 1.775, "bond_order": 0.43, "charge": -0.61, "hydrogen_bonds_accepted": 0, "angle_from_the_leaving_atom": 88}, {"atoms": "Si2–O3", "group": "O(Si)", "length_ang": 1.663, "bond_order": 0.69, "charge": -1.01, "hydrogen_bonds_accepted": 0, "angle_from_the_leaving_atom": 123}, {"atoms": "Si2–O5", "group": "O(Si)", "length_ang": 1.679, "bond_order": 0.66, "charge": -1.0, "hydrogen_bonds_accepted": 1, "angle_from_the_leaving_atom": 119}, {"atoms": "Si2–O17", "group": "OH", "length_ang": 1.749, "bond_order": 0.55, "charge": -0.83, "hydrogen_bonds_accepted": 1, "angle_from_the_leaving_atom": 91}], "other_changing_bonds": [{"atoms": "O14–H36", "length_ang": 1.125, "bond_order": 0.51}, {"atoms": "O17–H36", "length_ang": 1.304, "bond_order": 0.33}]}, {"point": "intermediate 2", "what": "an adduct", "molecules": "Si₄H₁₀O₄F⁻ + H₃PO₄ + 3 H₂O", "free_energy_at_25_C_kJ_per_mol": {"ωB97M-V": 37.1, "PBE0-D3(BJ)": 36.6, "r²SCAN-D4": 33.7, "LC-ωPBE-D3(BJ)": 33.8, "ωB97M-V in C-PCM": 34.9}, "energy_without_thermal_terms_by_ωB97M-V_kJ_per_mol": -32.3, "centre": "Si2", "centre's_charge": 1.9, "centre's_neighbours": [{"atoms": "Si2–O7", "group": "O(Si), which leaves", "length_ang": 1.795, "bond_order": 0.49, "charge": -0.99, "hydrogen_bonds_accepted": 1}, {"atoms": "Si2–F1", "group": "F", "length_ang": 1.725, "bond_order": 0.49, "charge": -0.64, "hydrogen_bonds_accepted": 0, "angle_from_the_leaving_atom": 178}, {"atoms": "Si2–O3", "group": "O(Si)", "length_ang": 1.669, "bond_order": 0.66, "charge": -1.01, "hydrogen_bonds_accepted": 0, "angle_from_the_leaving_atom": 89}, {"atoms": "Si2–O5", "group": "O(Si)", "length_ang": 1.662, "bond_order": 0.69, "charge": -1.01, "hydrogen_bonds_accepted": 0, "angle_from_the_leaving_atom": 92}, {"atoms": "Si2–O9", "group": "OH", "length_ang": 1.687, "bond_order": 0.66, "charge": -0.84, "hydrogen_bonds_accepted": 2, "angle_from_the_leaving_atom": 89}]}, {"point": "saddle 3", "what": "Between the two ends of its descents, H30 moves from O13 to O7.", "unstable_mode_per_cm": "367i", "that_mode_mostly_changes": ["O13–H30", "O7–H30"], "free_energy_at_25_C_kJ_per_mol": {"ωB97M-V": 41.6, "PBE0-D3(BJ)": 39.1, "r²SCAN-D4": 35.6, "LC-ωPBE-D3(BJ)": 35.9, "ωB97M-V in C-PCM": 43.3}, "energy_without_thermal_terms_by_ωB97M-V_kJ_per_mol": -17.3, "note": "By ωB97M-V, with the thermal terms, it lies under a neighbouring minimum, and so is no barrier from that side.", "centre": "Si2", "centre's_charge": 1.91, "centre's_neighbours": [{"atoms": "Si2–O7", "group": "OH(Si), which leaves", "length_ang": 1.892, "bond_order": 0.4, "charge": -0.89, "hydrogen_bonds_accepted": 0}, {"atoms": "Si2–F1", "group": "F", "length_ang": 1.699, "bond_order": 0.51, "charge": -0.63, "hydrogen_bonds_accepted": 0, "angle_from_the_leaving_atom": 176}, {"atoms": "Si2–O3", "group": "O(Si)", "length_ang": 1.657, "bond_order": 0.67, "charge": -1.01, "hydrogen_bonds_accepted": 0, "angle_from_the_leaving_atom": 85}, {"atoms": "Si2–O5", "group": "O(Si)", "length_ang": 1.647, "bond_order": 0.7, "charge": -1.01, "hydrogen_bonds_accepted": 0, "angle_from_the_leaving_atom": 91}, {"atoms": "Si2–O9", "group": "OH", "length_ang": 1.668, "bond_order": 0.68, "charge": -0.85, "hydrogen_bonds_accepted": 2, "angle_from_the_leaving_atom": 87}], "other_changing_bonds": [{"atoms": "O7–H30", "length_ang": 1.154, "bond_order": 0.46}, {"atoms": "O13–H30", "length_ang": 1.263, "bond_order": 0.37}]}, {"point": "intermediate 3", "what": "an adduct", "molecules": "Si₄H₁₁O₄F + H₂PO₄⁻ + 3 H₂O", "free_energy_at_25_C_kJ_per_mol": {"ωB97M-V": 48.7, "PBE0-D3(BJ)": 47.1, "r²SCAN-D4": 45.2, "LC-ωPBE-D3(BJ)": 44.0, "ωB97M-V in C-PCM": 50.2}, "energy_without_thermal_terms_by_ωB97M-V_kJ_per_mol": -16.7, "centre": "Si2", "centre's_charge": 1.92, "centre's_neighbours": [{"atoms": "Si2–O7", "group": "OH(Si), which leaves", "length_ang": 1.93, "bond_order": 0.37, "charge": -0.87, "hydrogen_bonds_accepted": 0}, {"atoms": "Si2–F1", "group": "F", "length_ang": 1.69, "bond_order": 0.52, "charge": -0.63, "hydrogen_bonds_accepted": 0, "angle_from_the_leaving_atom": 176}, {"atoms": "Si2–O3", "group": "O(Si)", "length_ang": 1.653, "bond_order": 0.67, "charge": -1.01, "hydrogen_bonds_accepted": 0, "angle_from_the_leaving_atom": 84}, {"atoms": "Si2–O5", "group": "O(Si)", "length_ang": 1.642, "bond_order": 0.71, "charge": -1.01, "hydrogen_bonds_accepted": 0, "angle_from_the_leaving_atom": 90}, {"atoms": "Si2–O9", "group": "OH", "length_ang": 1.663, "bond_order": 0.69, "charge": -0.86, "hydrogen_bonds_accepted": 2, "angle_from_the_leaving_atom": 86}]}, {"point": "saddle 4", "what": "Between the two ends of its descents, Si2–O7 breaks.", "unstable_mode_per_cm": "120i", "that_mode_mostly_changes": ["Si2–O7"], "free_energy_at_25_C_kJ_per_mol": {"ωB97M-V": 52.3, "PBE0-D3(BJ)": 55.8, "r²SCAN-D4": 51.5, "LC-ωPBE-D3(BJ)": 53.8, "ωB97M-V in C-PCM": 57.0}, "energy_without_thermal_terms_by_ωB97M-V_kJ_per_mol": -14.1, "centre": "Si2", "centre's_charge": 1.95, "centre's_neighbours": [{"atoms": "Si2–O7", "group": "OH(Si), which leaves", "length_ang": 2.263, "bond_order": 0.2, "charge": -0.87, "hydrogen_bonds_accepted": 0}, {"atoms": "Si2–F1", "group": "F", "length_ang": 1.653, "bond_order": 0.57, "charge": -0.61, "hydrogen_bonds_accepted": 0, "angle_from_the_leaving_atom": 178}, {"atoms": "Si2–O3", "group": "O(Si)", "length_ang": 1.63, "bond_order": 0.7, "charge": -1.01, "hydrogen_bonds_accepted": 0, "angle_from_the_leaving_atom": 79}, {"atoms": "Si2–O5", "group": "O(Si)", "length_ang": 1.622, "bond_order": 0.74, "charge": -1.01, "hydrogen_bonds_accepted": 0, "angle_from_the_leaving_atom": 83}, {"atoms": "Si2–O9", "group": "OH", "length_ang": 1.639, "bond_order": 0.73, "charge": -0.87, "hydrogen_bonds_accepted": 2, "angle_from_the_leaving_atom": 81}]}, {"point": "the products' complex", "molecules": "Si₃H₇O₃F + H₂PO₄⁻ + SiH₄O + 3 H₂O", "free_energy_at_25_C_kJ_per_mol": {"ωB97M-V": 31.5, "PBE0-D3(BJ)": 25.5, "r²SCAN-D4": 25.3, "LC-ωPBE-D3(BJ)": 26.9, "ωB97M-V in C-PCM": 34.6}, "energy_without_thermal_terms_by_ωB97M-V_kJ_per_mol": -32.3, "centre": "Si2", "centre's_charge": 2.01, "centre's_neighbours": [{"atoms": "Si2–O7", "group": "OH(Si), which leaves", "length_ang": 3.427, "bond_order": 0, "charge": -0.89, "hydrogen_bonds_accepted": 1}, {"atoms": "Si2–F1", "group": "F", "length_ang": 1.614, "bond_order": 0.62, "charge": -0.59, "hydrogen_bonds_accepted": 0}, {"atoms": "Si2–O3", "group": "O(Si)", "length_ang": 1.599, "bond_order": 0.76, "charge": -1.01, "hydrogen_bonds_accepted": 0}, {"atoms": "Si2–O5", "group": "O(Si)", "length_ang": 1.603, "bond_order": 0.75, "charge": -1.01, "hydrogen_bonds_accepted": 0}, {"atoms": "Si2–O16", "group": "OH", "length_ang": 1.617, "bond_order": 0.77, "charge": -0.9, "hydrogen_bonds_accepted": 1}]}], "barrier": {"at_25_C_kJ_per_mol": {"ωB97M-V": 52.3, "PBE0-D3(BJ)": 55.8, "r²SCAN-D4": 51.5, "LC-ωPBE-D3(BJ)": 53.8, "ωB97M-V in C-PCM": 57.0}, "range_over_the_methods_kJ_per_mol": 5.5, "that_range_as_percent_of_ωB97M-V's_barrier": 11, "by_ωB97M-V_it_runs": "from the separate reactants to saddle 4", "its_parts_by_ωB97M-V_kJ_per_mol": {"energy_in_a_vacuum": -36.4, "the_continuum": 22.3, "zero_point_energy": 6.3, "thermal_enthalpy": -1.8, "minus_T_times_entropy": 61.9}, "the_same_rise_by_the_structures'_B3LYP-D4_kJ_per_mol": 53.4}, "rates": [{"celsius": 25, "barrier_by_ωB97M-V_kJ_per_mol": 52.3, "log10_of_the_rate_per_second_with_1_mol_per_L_of_etchant": {"ωB97M-V": 3.6, "PBE0-D3(BJ)": 3.0, "r²SCAN-D4": 3.8, "LC-ωPBE-D3(BJ)": 3.4, "ωB97M-V in C-PCM": 2.8}, "log10_of_the_dilute_rate_constant_from_the_separate_reactants_by_ωB97M-V_L_per_mol_s": 3.6}, {"celsius": 80, "barrier_by_ωB97M-V_kJ_per_mol": 63.7, "log10_of_the_rate_per_second_with_1_mol_per_L_of_etchant": {"ωB97M-V": 3.4, "PBE0-D3(BJ)": 2.9, "r²SCAN-D4": 3.6, "LC-ωPBE-D3(BJ)": 3.2, "ωB97M-V in C-PCM": 2.8}}, {"celsius": 160, "barrier_by_ωB97M-V_kJ_per_mol": 80.1, "log10_of_the_rate_per_second_with_1_mol_per_L_of_etchant": {"ωB97M-V": 3.3, "PBE0-D3(BJ)": 2.9, "r²SCAN-D4": 3.4, "LC-ωPBE-D3(BJ)": 3.1, "ωB97M-V in C-PCM": 2.7}}], "other_minima": [{"point": "intermediate 4", "what": "an adduct", "molecules": "Si₄H₁₁PO₇F⁻ + 4 H₂O", "free_energy_at_25_C_kJ_per_mol": {"ωB97M-V": 11.4, "PBE0-D3(BJ)": 16.0, "r²SCAN-D4": 10.9, "LC-ωPBE-D3(BJ)": 10.9, "ωB97M-V in C-PCM": 8.2}, "energy_without_thermal_terms_by_ωB97M-V_kJ_per_mol": -59.3, "centre": "Si2", "centre's_charge": 1.9, "centre's_neighbours": [{"atoms": "Si2–O7", "group": "O(Si), which leaves", "length_ang": 1.669, "bond_order": 0.67, "charge": -1.0, "hydrogen_bonds_accepted": 1}, {"atoms": "Si2–F1", "group": "F", "length_ang": 1.726, "bond_order": 0.48, "charge": -0.62, "hydrogen_bonds_accepted": 0, "angle_from_the_leaving_atom": 91}, {"atoms": "Si2–O3", "group": "O(Si)", "length_ang": 1.653, "bond_order": 0.7, "charge": -1.02, "hydrogen_bonds_accepted": 0, "angle_from_the_leaving_atom": 120}, {"atoms": "Si2–O5", "group": "O(Si)", "length_ang": 1.677, "bond_order": 0.66, "charge": -1.01, "hydrogen_bonds_accepted": 1, "angle_from_the_leaving_atom": 120}, {"atoms": "Si2–O14", "group": "O(P)", "length_ang": 1.811, "bond_order": 0.47, "charge": -0.97, "hydrogen_bonds_accepted": 0, "angle_from_the_leaving_atom": 89}]}], "net_reaction": {"about": "That bond's reaction with the neutral reagent, between separate molecules in the continuum with no explicit water, each at 1 mol/L but for water, which is pure. Against eight measured equilibria, ωB97M-V's net reactions are 28 kJ/mol (109%) too favourable for the four in which HF replaces a borate's OH, and 6 (47%) off on average for the rest.", "smiles": "F[Si](O[SiH3])(O[SiH3])O[SiH3] + O >> O[SiH3] + O[Si](F)(O[SiH3])O[SiH3]", "free_energy_at_25_C_kJ_per_mol": {"ωB97M-V": 5.2, "PBE0-D3(BJ)": 6.0, "r²SCAN-D4": 4.6, "LC-ωPBE-D3(BJ)": 7.8, "CCSD(T)": 7.5, "ωB97M-V in C-PCM": 6.1}, "energy_without_thermal_terms_by_ωB97M-V_kJ_per_mol": 18.9}, "other_saddles_or_held_points": {"about": "These are the structures' own B3LYP-D4 energies, with no thermal terms, above the reactants' complex. None is on the paths above.", "list": [{"between": ["the reactants' complex", "intermediate 4"], "is_a_saddle": true, "energy_kJ_per_mol": 10.6, "changing_bonds_ang": ["Si–O 2.32"]}, {"between": ["intermediate 2", "an adduct"], "is_a_saddle": true, "energy_kJ_per_mol": 16.3, "changing_bonds_ang": ["O–H 1.15", "O–H 1.26"]}, {"between": ["the products' complex", "intermediate 2"], "is_a_saddle": true, "energy_kJ_per_mol": 29.4, "changing_bonds_ang": ["Si–O 2.00", "O–H 1.08", "O–H 1.38"]}]}, "starts_in_the_search": 9884, "series": ["Si–OSiH₃, with F or OSiH₃ on the centre, in which what changes is the number of OSiH₃ groups on the centre", "Si(OSiH₃)₂R–OSiH₃, in which what changes is the group R on the centre", "Si(OSiH₃)₂F–OSiH₃ with each etchant"], "structures_ang": {"the separate cluster": ["F -1.086 2.367 -0.563", "Si -0.433 0.937 -0.238", "O 0.934 1.213 0.558", "Si 2.558 0.988 0.772", "O -1.490 0.125 0.658", "Si -1.911 -0.629 2.069", "O -0.168 0.209 -1.644", "Si -0.313 -1.086 -2.662", "H 3.202 2.317 0.859", "H 2.765 0.236 2.030", "H 3.104 0.226 -0.376", "H -2.403 -1.984 1.737", "H -2.980 0.158 2.723", "H -0.724 -0.715 2.952", "H 1.004 -1.755 -2.765", "H -0.735 -0.583 -3.988", "H -1.322 -2.026 -2.122"], "the reactants' complex": ["F 1.165 3.271 3.127", "Si 0.784 2.242 1.949", "O 0.695 3.121 0.613", "Si 1.029 3.255 -1.005", "O -0.667 1.627 2.350", "Si -1.351 0.579 3.457", "O 1.942 1.134 1.958", "Si 2.622 -0.276 1.429", "O 1.553 -0.758 -2.389", "O -1.962 0.048 -2.005", "P -1.412 0.250 -0.621", "O -1.926 -0.888 0.375", "O -2.172 1.544 -0.037", "O 0.079 0.408 -0.482", "O 0.237 -3.185 -2.183", "O -0.476 -3.076 0.419", "O -2.287 -2.417 -3.010", "H -0.190 3.039 -1.808", "H 2.112 2.330 -1.397", "H 1.491 4.650 -1.204", "H -1.157 1.139 4.814", "H -0.690 -0.740 3.358", "H -2.787 0.488 3.134", "H 3.107 -0.121 0.044", "H 3.768 -0.549 2.329", "H 1.649 -1.384 1.531", "H 1.021 -0.279 -1.696", "H 1.322 -0.324 -3.224", "H -1.346 -1.714 0.406", "H -1.810 1.809 0.832", "H -0.653 -2.980 -2.558", "H 0.748 -2.349 -2.307", "H -0.153 -3.159 -0.522", "H 0.323 -2.929 0.949", "H -2.201 -1.488 -2.661", "H -2.406 -2.319 -3.966"], "saddle 1": ["F -2.220 -0.818 -2.530", "Si -1.802 -0.323 -1.013", "O -0.924 0.985 -1.396", "Si -0.215 1.675 -2.718", "O -3.295 -0.171 -0.411", "Si -4.177 0.428 0.851", "O -0.926 -1.632 -0.554", "Si -1.215 -3.230 -0.204", "O 4.630 1.529 -0.966", "O 1.810 -1.487 1.983", "P 2.297 -0.522 0.942", "O 1.536 0.866 1.217", "O 3.775 -0.299 0.809", "O 1.792 -0.977 -0.518", "O 2.504 2.952 -0.059", "O -0.666 -1.405 3.013", "O -1.231 0.438 1.100", "H 0.481 2.896 -2.255", "H 0.760 0.736 -3.320", "H -1.243 2.043 -3.719", "H -3.858 -0.292 2.104", "H -3.942 1.880 1.014", "H -5.598 0.197 0.503", "H -1.690 -3.929 -1.421", "H 0.066 -3.806 0.254", "H -2.241 -3.323 0.859", "H 4.388 0.813 -0.317", "H 5.493 1.859 -0.674", "H 1.884 1.660 0.699", "H -1.035 -2.300 3.036", "H 0.838 -1.217 -0.542", "H 3.311 2.553 -0.478", "H 1.946 3.243 -0.797", "H 0.258 -1.501 2.656", "H -0.304 0.757 1.067", "H -1.188 -0.276 1.784"], "intermediate 1": ["F -0.520 -2.863 0.269", "Si 0.184 -1.282 0.326", "O 1.107 -1.702 1.627", "Si 1.224 -3.037 2.591", "O -1.301 -0.577 0.586", "Si -2.811 -1.276 0.672", "O 0.669 -1.421 -1.267", "Si 0.963 -2.767 -2.200", "O -1.748 2.167 0.499", "O 0.232 2.725 -3.940", "P -0.067 2.038 -2.652", "O -1.414 2.664 -2.068", "O -0.425 0.498 -2.961", "O 0.995 2.042 -1.564", "O 1.095 1.974 2.374", "O 1.144 3.889 0.446", "O 1.023 0.340 0.352", "H 2.211 -2.712 3.648", "H -0.078 -3.355 3.224", "H 1.703 -4.210 1.822", "H -3.148 -1.968 -0.592", "H -2.900 -2.214 1.813", "H -3.757 -0.157 0.884", "H 1.719 -2.289 -3.380", "H -0.302 -3.391 -2.649", "H 1.777 -3.745 -1.443", "H -1.487 1.224 0.596", "H -1.041 2.668 0.934", "H -1.567 2.464 -1.092", "H -0.044 -0.142 -2.317", "H 1.932 1.957 2.863", "H 1.142 2.775 1.790", "H 1.052 3.294 -0.341", "H 0.404 4.512 0.384", "H 1.048 0.887 1.201", "H 0.985 0.988 -0.435"], "saddle 2": ["F -0.524 -2.758 0.157", "Si 0.249 -1.164 0.266", "O 1.220 -1.756 1.479", "Si 1.353 -3.205 2.250", "O -1.240 -0.517 0.691", "Si -2.664 -1.272 1.090", "O 0.639 -1.321 -1.367", "Si 0.497 -2.684 -2.320", "O -1.838 2.065 -0.120", "O 1.243 3.157 -3.579", "P 0.709 2.175 -2.607", "O -0.860 2.277 -2.487", "O 1.035 0.702 -3.109", "O 1.298 2.287 -1.170", "O 0.866 1.780 2.660", "O 0.131 3.758 0.888", "O 1.048 0.391 0.325", "H 2.424 -3.049 3.265", "H 0.096 -3.578 2.944", "H 1.740 -4.289 1.315", "H -3.269 -1.958 -0.075", "H -2.477 -2.227 2.206", "H -3.578 -0.191 1.532", "H 1.139 -2.313 -3.604", "H -0.916 -3.033 -2.586", "H 1.224 -3.833 -1.738", "H -1.557 1.188 0.226", "H -1.291 2.722 0.364", "H -1.257 2.161 -1.547", "H 0.890 -0.013 -2.430", "H 0.089 1.504 3.169", "H 0.580 2.590 2.178", "H 0.650 3.481 0.102", "H 0.176 4.726 0.922", "H 1.011 0.812 1.220", "H 1.166 1.385 -0.510"], "intermediate 2": ["F 1.271 -2.277 0.955", "Si -0.098 -1.330 0.502", "O -0.237 -2.180 -0.928", "Si 0.587 -3.389 -1.675", "O -0.911 -1.852 1.855", "Si -2.462 -1.753 2.393", "O -1.483 -0.310 -0.013", "Si -2.321 -0.469 -1.427", "O 0.851 0.063 0.574", "O -1.413 4.152 2.084", "P -0.983 3.019 1.240", "O -0.639 3.505 -0.222", "O -2.098 1.915 1.134", "O 0.306 2.305 1.808", "O 0.851 1.781 -1.516", "O 3.613 1.989 -1.173", "O 3.520 0.093 0.817", "H 1.996 -3.004 -1.938", "H -0.092 -3.632 -2.971", "H 0.562 -4.641 -0.880", "H -3.433 -2.177 1.355", "H -2.573 -2.675 3.550", "H -2.799 -0.383 2.848", "H -1.480 -0.214 -2.623", "H -2.990 -1.784 -1.561", "H -3.376 0.577 -1.386", "H 0.526 1.422 1.366", "H 1.826 -0.069 0.728", "H -0.100 2.860 -0.785", "H -1.831 1.028 0.700", "H 0.806 1.050 -0.848", "H 0.495 1.417 -2.341", "H 3.823 2.877 -0.846", "H 2.651 2.015 -1.382", "H 3.651 0.769 0.105", "H 3.979 -0.700 0.503"], "saddle 3": ["F 1.138 -2.485 0.702", "Si -0.103 -1.402 0.284", "O -0.581 -2.328 -1.005", "Si -0.164 -3.777 -1.671", "O -0.864 -1.587 1.733", "Si -2.303 -1.262 2.458", "O -1.446 -0.201 -0.293", "Si -2.451 -0.491 -1.604", "O 0.965 -0.132 0.109", "O -0.783 4.150 1.762", "P -0.486 3.011 0.857", "O 0.066 3.579 -0.524", "O -1.639 2.045 0.574", "O 0.715 2.138 1.466", "O 0.965 1.603 -2.020", "O 3.473 2.510 0.923", "O 3.597 -0.207 0.450", "H -0.326 -4.877 -0.690", "H 1.234 -3.752 -2.160", "H -1.081 -3.998 -2.813", "H -2.371 -2.091 3.684", "H -2.396 0.168 2.835", "H -3.440 -1.611 1.572", "H -1.697 -0.552 -2.875", "H -3.269 -1.705 -1.408", "H -3.349 0.690 -1.645", "H 0.802 1.249 1.013", "H 1.933 -0.319 0.265", "H 0.375 2.863 -1.163", "H -1.495 0.871 0.134", "H 0.936 0.894 -1.334", "H 0.369 1.306 -2.725", "H 2.512 2.559 1.113", "H 3.590 3.017 0.105", "H 3.657 0.764 0.635", "H 3.918 -0.640 1.255"], "intermediate 3": ["F 1.321 -2.272 0.995", "Si 0.001 -1.337 0.504", "O -0.250 -2.227 -0.866", "Si 0.396 -3.563 -1.584", "O -0.875 -1.676 1.852", "Si -2.422 -1.659 2.411", "O -1.463 -0.271 -0.166", "Si -2.259 -0.578 -1.617", "O 0.882 0.073 0.476", "O -1.585 3.915 2.360", "P -1.053 2.923 1.388", "O -0.408 3.726 0.161", "O -2.029 1.891 0.839", "O 0.169 2.136 2.066", "O 0.847 1.990 -1.450", "O 3.618 2.062 -1.265", "O 3.515 0.186 0.731", "H 1.817 -3.334 -1.938", "H -0.388 -3.803 -2.818", "H 0.290 -4.743 -0.693", "H -3.363 -2.153 1.378", "H -2.472 -2.559 3.587", "H -2.818 -0.294 2.826", "H -1.343 -0.465 -2.771", "H -2.933 -1.890 -1.587", "H -3.280 0.493 -1.705", "H 0.469 1.357 1.525", "H 1.869 -0.004 0.628", "H 0.021 3.133 -0.519", "H -1.675 0.686 0.297", "H 0.777 1.210 -0.845", "H 0.431 1.723 -2.284", "H 3.892 2.940 -0.959", "H 2.646 2.133 -1.414", "H 3.658 0.855 0.014", "H 3.997 -0.605 0.444"], "saddle 4": ["F 1.224 -2.678 0.889", "Si 0.021 -1.610 0.511", "O -0.521 -2.314 -0.856", "Si -0.247 -3.629 -1.816", "O -0.888 -1.788 1.843", "Si -2.440 -1.607 2.378", "O -1.606 -0.156 -0.091", "Si -2.451 -0.309 -1.514", "O 0.934 -0.256 0.374", "O -0.565 4.328 1.742", "P -0.511 3.067 0.950", "O -0.252 3.453 -0.583", "O -1.688 2.120 1.042", "O 0.814 2.249 1.381", "O 1.021 1.479 -1.852", "O 3.173 2.431 -0.186", "O 3.558 -0.218 0.398", "H -1.218 -3.561 -2.930", "H -0.452 -4.876 -1.042", "H 1.136 -3.594 -2.346", "H -2.553 -2.433 3.603", "H -2.724 -0.196 2.718", "H -3.407 -2.097 1.370", "H -1.551 -0.303 -2.690", "H -3.253 -1.552 -1.501", "H -3.363 0.859 -1.606", "H 0.792 1.300 1.083", "H 1.932 -0.362 0.439", "H 0.142 2.708 -1.127", "H -1.621 0.760 0.370", "H 1.900 1.830 -1.608", "H 0.882 0.769 -1.190", "H 3.791 3.171 -0.083", "H 2.433 2.608 0.432", "H 3.599 0.755 0.229", "H 3.961 -0.345 1.270"], "the products' complex": ["F 0.603 3.215 1.833", "Si 0.057 2.010 0.909", "O -1.477 1.811 1.313", "Si -2.858 1.161 1.924", "O 0.234 2.506 -0.605", "Si 0.903 2.694 -2.095", "O -1.373 -0.310 -1.168", "Si -2.459 0.453 -2.148", "O 3.240 -2.518 0.827", "O 0.057 -1.577 2.383", "P -0.431 -2.725 1.374", "O 0.630 -2.928 0.309", "O -1.759 -2.153 0.688", "O -0.821 -3.903 2.205", "O 3.010 -0.020 -0.112", "O 0.923 0.689 1.255", "O 1.006 -1.193 -1.728", "H -2.527 0.141 2.943", "H -3.639 0.553 0.825", "H -3.640 2.256 2.543", "H 0.623 4.072 -2.558", "H 0.296 1.719 -3.028", "H 2.365 2.469 -2.018", "H -3.798 -0.115 -1.862", "H -2.114 0.231 -3.574", "H -2.490 1.912 -1.883", "H 3.247 -0.911 0.268", "H 2.275 -2.724 0.699", "H 0.891 -1.878 -1.018", "H -1.616 -1.444 -0.004", "H 1.739 -0.641 -1.392", "H 3.816 0.518 -0.108", "H 1.766 0.474 0.742", "H 0.371 -0.742 1.944", "H -0.436 -0.530 -1.468", "H 3.386 -2.573 1.784"], "intermediate 4": ["F 1.551 1.467 2.708", "Si 0.600 1.081 1.320", "O 0.918 2.565 0.663", "Si 0.382 3.376 -0.668", "O -0.746 0.875 2.299", "Si -0.906 0.894 3.951", "O 1.600 -0.209 0.973", "Si 2.833 -0.914 1.824", "O 1.796 -1.092 -1.724", "O -2.075 -0.207 -1.798", "P -1.645 -0.203 -0.368", "O -1.408 -1.642 0.215", "O -2.796 0.388 0.553", "O -0.394 0.661 -0.135", "O 0.021 -3.123 -1.312", "O 0.096 0.255 -3.474", "O -1.878 -2.554 -3.250", "H -1.095 3.489 -0.687", "H 0.849 2.741 -1.924", "H 0.963 4.738 -0.586", "H -0.614 2.234 4.510", "H -0.040 -0.124 4.587", "H -2.326 0.560 4.215", "H 3.239 -2.105 1.042", "H 3.996 -0.005 1.954", "H 2.379 -1.344 3.167", "H 1.661 -0.684 -0.844", "H 1.244 -0.560 -2.344", "H -0.816 -2.262 -0.359", "H -2.390 0.692 1.398", "H -0.583 -3.079 -2.091", "H 0.745 -2.475 -1.519", "H 0.299 1.203 -3.458", "H -0.717 0.166 -2.925", "H -2.685 -3.082 -3.160", "H -2.058 -1.721 -2.753"]}, "run_times": ["search by a learned potential (OrbMol-v2) plus a model of solvation (36 atoms): 1,119 s on 32 vCPUs (AMD EPYC).", "convergence of saddles, with the descents to their ends, by B3LYP-D4 in C-PCM water, in PySCF, 7 runs (36 atoms): 849 to 3,096 s each on 16 vCPUs (AMD EPYC, Intel Xeon).", "relaxation of the lowest candidates by B3LYP-D4 in C-PCM water, in PySCF, 10 runs (36 atoms): 94 to 1,295 s each on 16 vCPUs (AMD EPYC, Intel Xeon).", "vibrations by B3LYP-D4 in C-PCM water, in PySCF, 22 runs (36 atoms): 728 to 1,497 s each on 32 vCPUs (AMD EPYC, Intel Xeon).", "def2-TZVPD single points in PySCF, in four functionals in SMD water, and in ωB97M-V also in C-PCM and a vacuum, 12 runs (36 atoms): 590 to 1,306 s each on 16 vCPUs (AMD EPYC, Intel Xeon).", "search by a learned potential (OrbMol-v2) plus a model of solvation, 3 runs (14 to 19 atoms): 109 to 856 s each on 16 vCPUs (AMD EPYC).", "relaxation of the lowest candidates by B3LYP-D4 in C-PCM water, in PySCF, 2 runs (17 to 19 atoms): 188 to 213 s each on 8 vCPUs (AMD EPYC).", "vibrations by B3LYP-D4 in C-PCM water, in PySCF, 3 runs (14 to 19 atoms): 130 to 264 s each on 16 vCPUs (AMD EPYC).", "search by a learned potential (OrbMol-v2) plus a model of solvation, 2 runs (3 to 6 atoms): 10 to 18 s each on 4 vCPUs (AMD EPYC).", "relaxation of the lowest candidates by B3LYP-D4 in C-PCM water, in PySCF, 3 runs (3 to 14 atoms): 17 to 327 s each on 4 vCPUs (AMD EPYC).", "vibrations by B3LYP-D4 in C-PCM water, in PySCF, 2 runs (3 to 6 atoms): 7 to 21 s each on 4 vCPUs (AMD EPYC).", "def2-TZVPD single points in PySCF, in four functionals in SMD water, and in ωB97M-V also in C-PCM and a vacuum, 5 runs (3 to 19 atoms): 18 to 377 s each on 4 vCPUs (AMD EPYC)."]}